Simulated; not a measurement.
{"formula": "ZnH4C4O4", "space_group": "C2/c", "property": "Seebeck coefficient against doping and temperature", "of": {"carriers": "electrons"}, "method": {"name": "Boltzmann equation at a constant relaxation time, on r²SCAN's bands with spin–orbit coupling", "program": "The DFT code and BoltzTraP2 26.3.1", "known_error": "In our only tests with gaps over 1 eV in r²SCAN, on three oxides and TiCoSb, whose gaps reach 2.2 eV, it fell short of all 14 measured coefficients, typically by a third. Our checks add no k-points between the lines that a note describes, so a value can occasionally be off by several times what they show, above all where many bands cross near an edge, as in a supercell."}, "notes": ["Each mass is that of one parabolic band with as many electrons and the same conductivity or Seebeck coefficient.", "The values without an axis are for grains of all orientations side by side. In so low a symmetry the axes are the conductivity's principal ones, which are found anew at each doping and temperature.", "While one sign of carrier conducts, the coefficient depends on how the relaxation time changes with energy, and not on its length. The second set of values has scattering in proportion to the density of states, which in doped crystals missed measurements by more, nearly always falling short, and sometimes had the wrong sign.", "Doping only moves the Fermi level in the static crystal's bands, which is crude at 10²¹ per cm³. Phonon drag and polarons are left out, and whether the crystal can be so doped or so heated isn't calculated.", "The remaining notes are on the crystal's structure and ground state.", "The gap in r²SCAN is typically 20 to 30% too narrow, by our tests."], "caution": "Some of these results are doubtful; see the notes after them.", "structure": {"cell": {"a": 7.09, "b": 6.622, "c": 11.725, "beta": 102.52}, "sites": [["Zn", "4e", 0, 0.0177, 0.25], ["H", "8f", 0.1194, 0.3564, 0.5914], ["H", "8f", 0.2145, 0.4969, 0.4932], ["C", "8f", 0.0985, 0.4966, 0.5412], ["C", "8f", 0.1338, 0.3322, 0.1278], ["O", "8f", 0.0071, 0.1955, 0.1185], ["O", "8f", 0.2133, 0.1728, 0.7929]], "relaxed_in": "r²SCAN", "starting_structure": "a measured one from the Crystallography Open Database"}, "values": {"net_doping_per_cm3": [1e+18, 1e+19, 1e+20, 1e+21], "seebeck_coefficient_microvolt_per_K": {"300 K": [-732, -533, -336, -150], "600 K": [-798, -600, -402, -205], "900 K": [-830, -631, -433, -234]}, "seebeck_coefficient_with_scattering_by_density_of_states_microvolt_per_K": {"300 K": [-698, -500, -305, -134], "600 K": [-782, -584, -386, -193], "900 K": [-817, -619, -421, -223]}, "seebeck_coefficient_by_axis_microvolt_per_K": {"best conducting": {"300 K": [-723, -525, -328, -143], "600 K": [-806, -607, -409, -210], "900 K": [-834, -636, -437, -238]}, "second": {"300 K": [-745, -546, -350, -162], "600 K": [-793, -595, -397, -201], "900 K": [-827, -628, -430, -232]}, "third": {"300 K": [-722, -523, -325, -137], "600 K": [-790, -592, -394, -199], "900 K": [-824, -625, -427, -229]}}, "conductivity_over_relaxation_time_1e18_per_ohm_m_s": {"300 K": [0.0063, 0.063, 0.63, 5.9], "600 K": [0.0056, 0.056, 0.56, 5.4], "900 K": [0.0051, 0.051, 0.51, 4.9]}, "conductivity_over_relaxation_time_by_axis_1e18_per_ohm_m_s": {"best conducting": {"300 K": [0.0084, 0.084, 0.83, 7.6], "600 K": [0.0073, 0.073, 0.73, 7.2], "900 K": [0.0068, 0.068, 0.68, 6.6]}, "second": {"300 K": [0.0075, 0.075, 0.75, 7.6], "600 K": [0.0071, 0.071, 0.7, 6.7], "900 K": [0.0063, 0.063, 0.63, 6.0]}, "third": {"300 K": [0.0031, 0.031, 0.31, 2.7], "600 K": [0.0025, 0.025, 0.25, 2.4], "900 K": [0.0022, 0.022, 0.22, 2.1]}}, "fermi_level_above_the_conduction_band_bottom_eV": {"300 K": [-0.16, -0.1, -0.04, 0.04], "600 K": [-0.37, -0.25, -0.13, 0.0], "900 K": [-0.59, -0.42, -0.24, -0.04]}, "conductivity_mass_in_electron_masses": {"300 K": [4.4, 4.5, 4.5, 4.7], "600 K": [5.0, 5.0, 5.0, 5.2], "900 K": [5.5, 5.5, 5.6, 5.7]}, "seebeck_mass_in_electron_masses": {"300 K": [6.3, 6.3, 6.3, 6.1], "600 K": [5.3, 5.3, 5.3, 5.0], "900 K": [4.5, 4.5, 4.5, 4.3]}, "highest_power_factor_over_relaxation_time_1e10_W_per_m_K2_s": {"300 K": 13, "600 K": 23, "900 K": 27}, "doping_at_that_power_factor_per_cm3": {"300 K": 9e+20, "600 K": 1e+21, "900 K": 1e+21}, "seebeck_coefficient_at_that_power_factor_microvolt_per_K": {"300 K": -159, "600 K": -205, "900 K": -234}, "gap_of_these_bands_eV": 5.5}, "ground_state": {"method": "r²SCAN", "program": "dft", "energy_above_hull_meV_per_atom": 104, "magnetic_order": "none"}, "notes_on_the_results": {"notes": ["The bands have a gap of 5.50 eV, against a gap of 5.50 eV without spin–orbit coupling.", "Within 0.3 eV of their bottom, the conduction bands have minima at a point near k = (0, 0.21, 0) (2 valleys), at Γ (one valley, 0.23 eV higher) and at Γ (one valley, 0.28 eV higher). Here k is in the reciprocal axes of the conventional cell. Valleys with a barrier of under 15 meV between them count as one. Where two bands cross, the interpolation can make the crossing look like a valley.", "The sums count the calculated bands' states within 1.2 eV of the band edges, with BoltzTraP2's limit on the Fermi function's argument (fd._FD_XMAX) set to 60. For the second set, our script finds the mean squared velocity at each energy in bins of 0.005 meV, on up to eight randomly shifted k-meshes.", "BoltzTraP2 interpolated the bands from 1,896 k-points that symmetry leaves distinct, and misses further points near the edges by about 1 meV. The crystal's lattice planes lie up to 11.4 Å apart, so each k-point near a band edge was put on a line of 16 across the zone, at right angles to those planes. As a check, the sums were repeated with lines of half as many, and with a Fourier series that is smoother from one line to the next, each time with other random shifts. That changes the given tables of Seebeck coefficients and conductivities by 2% or less, with a coefficient's size taken as at least 86 μV/K and at most 500.", "The highest power factor is sought among the dopings of 10¹⁷ to 10²¹ per cm³ that give the coefficient the carriers' own sign, and leave the Fermi level within 0.5 eV of the gap. At 600 and 900 K it is still rising at one of those limits."]}, "run_times": {"this_property": ["r²SCAN+SOC single point with band energies, 2 runs (26 atoms, 48 k-points): 15 s (bands at 44 k-points) and 45 s (bands at 171 k-points) on 16 vCPUs (AMD EPYC).", "r²SCAN+SOC single point with band energies, 7 runs (26 atoms, 48 k-points): from 46 s (bands at 247 k-points) to 2.3 min (bands at 246 k-points) on 16 vCPUs (Intel Xeon), summing to 11 min.", "BoltzTraP2, band interpolation and Boltzmann transport, 3 runs (26 atoms, 16 bands): from 19 s (952 irreducible k-points) to 46 s (1,896 irreducible k-points) on 4 vCPUs, summing to 1.7 min.", "BoltzTraP2, band interpolation and search for valleys (26 atoms, 16 bands, 175 irreducible k-points): 2 s on 4 vCPUs (Intel Xeon).", "Together these used 3.2 vCPU-hours."]}}